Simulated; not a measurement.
{"property": "adsorption energy beyond DFT", "adsorbate": "AlMe3", "adsorbate_name": "trimethylaluminium", "adsorbate_formula": "C3H9Al", "surface": "bare Cu(111)", "series": ["Adsorption of the methylaluminium chlorides on bare Cu(111), changing the number of Cl", "Adsorption of compounds of Al on bare Cu(111), changing the ligands", "Adsorption of the compounds MMe3 on bare Cu(111), changing the central atom M", "Adsorption of AlMe3 on the close-packed faces of bare metals, changing the metal", "Adsorption of AlMe3 on bare Cu, changing the face", "Adsorption of AlMe3 on the metals, nitrides and oxides that meet in selective deposition, changing the surface"], "definition": "The energy of the slab with one adsorbate, less those of the relaxed clean slab and the free adsorbate, so that a negative one means binding. It has no zero-point, thermal or spin–orbit term.", "slab": "The slab was cut from the bulk crystal, with 4 atomic layers. The lowest 2 are held at the bulk's places. Its cell has 64 Cu, and one adsorbate on one side, which is 1.14 per nm².", "structures": "A value beyond DFT is from single points on r²SCAN+rVV10's lattice and structures, and not at its own minimum. The structure with the adsorbate is the lowest found in which it stays whole, from poses that learned potentials proposed. Its Al is bonded to 3 Cu of the surface; 1 of its C is bonded to 1 Cu of the surface.", "methods": {"RPA": "Exact exchange and the RPA's correlation on PBEsol's orbitals, with PAW, cutoffs of 570 eV for the orbitals and 200 eV for the response, and the DFT code's own corrections for that cutoff and for the mesh. It takes the whole slab, without spin, in a cell 24 Å high, with a shifted 2×2 mesh, and the free adsorbate in a box. The slab has Fermi–Dirac smearing of 0.1 eV.", "the functionals": "Plane-wave PAW DFT, with a dipole correction and Gaussian smearing of 0.2 eV, extrapolated to none. r²SCAN+rVV10 relaxed the slabs at a cutoff of 570 eV with a shifted 2×2 mesh, and their energies are single points with a shifted 4×4 mesh. rev-vdW-DF2 and vdW-DF2 each relaxed the lowest structure and its references again, with no search of its own (so a looser form may be lower in it) and with the slab scaled to its own lattice, at 510 eV (570 for vdW-DF2). The free adsorbate is in a box, at Γ with 0.01 eV of smearing, relaxed from a conformer that the learned potential OrbMol chose. The DFT code's cutoffs are the middle of a smooth edge, and its single points have its search for lower electronic states. The slab's runs have no spin."}, "known_errors": {"beyond DFT": "This sort of face and adsorbate is unchecked against measurements. Against 16 measured energies of NH₃ and small organic molecules on Cu, Ag, Au and Pt, RPA erred by 0.12 eV (18%) on average, and missed our marks for changes between like cases; r²SCAN+rVV10 erred by 0.22 eV (31%) in the same cases. In tests of convergence alone, a finer mesh or a higher response cutoff moved the RPA by 0.01 eV (1%) on average.", "the functionals": "Against 16 measured energies of NH₃ and small organic molecules on Cu, Ag, Au and Pt, r²SCAN+rVV10 failed our check. It missed them by 0.22 eV on average (31% of their mean), always binding too strongly, and changes between like cases by 0.22 eV (42%). The other methods' errors in the energies were 11% in rev-vdW-DF2, 34% in vdW-DF2 and 55% in RPBE (4 cases). None of those adsorbates had Al. Against the RPA on its own structures, on Cu, Ru, Mo and TiN, r²SCAN+rVV10 bound molecules more strongly by 0.42 eV on average (44%, in 38 cases), and atoms and radicals by 0.45 eV (12%, in 17). rev-vdW-DF2 did so by 21% and 13%. In 70 random cases, two searches that were at least as thorough as this one differed by over 0.05 eV in five (by up to 1.2 eV, or about 50%), and in a sixth only one of them found a minimum with the molecule whole. So a lower structure is missed in a few per cent or more. In 25 cases, 1.3 to 2 times the area moved the energy by 0.02 eV on average (1%), and 0.19 at most. On ten metallic faces two more held layers moved CO's and O's energies by 0.06 eV on average (2%), and by 0.13 at most."}, "notes": ["The energies count from a single molecule, but its vapour can be largely dimers or larger clusters, from which it would bind less strongly."], "doubts": ["Some of these results are doubtful; see the notes after them."], "adsorption_energy_eV": {"RPA": -0.5, "r²SCAN+rVV10": -1.1, "rev-vdW-DF2": -0.78, "vdW-DF2": -0.45}, "agreement": "All the methods agree on the sign.", "structure": {"about": "In Å, from the slab's nearest atom, with z along the outward normal.", "cell_ang": [[10.07, 0.0, 0.0], [-5.035, 8.721, 0.0], [0.0, 0.0, 27.0]], "adsorbate": ["Al 0.03 1.59 1.96", "C -0.02 -0.53 2.11", "H -0.01 -0.09 3.14", "H 0.85 -1.18 2.12", "H -0.93 -1.13 2.12", "C -1.65 2.26 2.77", "H -1.56 2.08 3.85", "H -2.57 1.77 2.43", "H -1.78 3.34 2.64", "C 1.71 2.21 2.79", "H 1.91 3.27 2.62", "H 1.59 2.07 3.87", "H 2.60 1.65 2.49"], "nearest_atoms_of_the_slab": ["Cu 0.00 0.00 0.00", "Cu 1.26 2.21 -0.25", "Cu -1.26 2.21 -0.23", "Cu 1.27 -2.19 -0.27", "Cu -1.28 -2.19 -0.27", "Cu -3.79 2.19 -0.26", "Cu 3.78 2.19 -0.25", "Cu -2.55 0.00 -0.26", "Cu 2.52 4.38 -0.25", "Cu 2.54 0.01 -0.26", "Cu -2.53 4.38 -0.25", "Cu 0.00 4.38 -0.24", "Cu -3.79 -2.17 -0.23", "Cu 3.78 -2.17 -0.24"]}, "notes_on_the_results": {"doubts": ["The RPA's value includes a correction of +0.15 eV for its mesh, which may be too coarse."]}, "run_times": ["the RPA on PBEsol's orbitals, in the DFT code (77 atoms): 146 s on one H200.", "the RPA on PBEsol's orbitals, in the DFT code (64 atoms): 138 s on one H100.", "the RPA on PBEsol's orbitals, for the free adsorbate, in the DFT code (13 atoms): 27 s on one H100."]}